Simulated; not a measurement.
{"formula": "Rb2LaThS4", "space_group": "P2/m", "property": "plasma frequency and Fermi velocity", "method": {"name": "r²SCAN+rVV10", "program": "The DFT code and BoltzTraP2 26.3.1", "known_error": "In our tests on 28 metals, its plasma frequencies missed the measured ones by 13% in the median and were mostly too high, most of all in the magnets Fe and FeSn, at 1.7 and 2.6 times the measured."}, "notes": ["BoltzTraP2 interpolated the bands from 252 irreducible k-points. The sums over the Fermi surface are at 300 K, without spin–orbit coupling. The plasma frequency is Drude's, unscreened. All electrons are taken to have one mean free path λ, which isn't calculated. Correlations that make electrons heavier are left out."], "structure": {"cell": {"a": 7.286, "b": 4.202, "c": 8.011, "beta": 107.58}, "sites": [["Rb", "1a", 0, 0, 0], ["Rb", "1e", 0.5, 0.5, 0], ["La", "1f", 0, 0.5, 0.5], ["Th", "1g", 0.5, 0, 0.5], ["S", "2m", 0.245, 0, 0.7045], ["S", "2n", 0.2749, 0.5, 0.2975]], "relaxed_in": "r²SCAN+rVV10", "starting_structure": "a calculated one from the Alexandria database"}, "values": {"plasma_frequency_eV": 2.19, "rms_fermi_velocity_1e5_m_per_s": 3.19, "resistivity_times_mean_free_path_1e-16_ohm_m2": 33.8, "lowest_plasma_frequency_eV": 1.86, "highest_plasma_frequency_eV": 2.41, "resistivity_times_mean_free_path_along_best_axis_1e-16_ohm_m2": 29.1, "resistivity_times_mean_free_path_along_worst_axis_1e-16_ohm_m2": 43.5}, "ground_state": {"method": "r²SCAN+rVV10", "program": "dft", "energy_above_hull_meV_per_atom": 39, "magnetic_order": "none"}, "notes_on_the_results": {"notes": ["The plasma frequency is 2.41 eV along b, 2.27 at 6° from a and 1.86 at 6° from the normal to the ab plane, with a root mean square of 2.19. On their own k-mesh, these sums have 0.53 states per eV and atom at the Fermi level.", "The resistivity times λ is 29.1 × 10⁻¹⁶ Ω m² along b, 32.0 at 8° from the normal to the bc plane and 43.5 at 8° from c, with a harmonic mean of 33.8."]}, "run_times": {"this_property": ["r²SCAN+rVV10 single point with band energies, 3 runs (8 atoms, 200 k-points): from 8 s (bands at 95 k-points) to 18 s (bands at 320 k-points) on 16 vCPUs (Intel Xeon), summing to 39 s.", "BoltzTraP2, band interpolation and Boltzmann transport, 2 runs (8 atoms, 3 bands): 3 s (95 irreducible k-points) and 3 s (252 irreducible k-points) on 4 vCPUs (AMD EPYC).", "Together these used 11 vCPU-minutes."]}}